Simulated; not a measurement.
{"formula": "KSrBe2(BO3)2F", "space_group": "P6_3/m", "property": "elastic stiffness", "method": {"name": "r²SCAN, from the stresses under strains of about 1% with the atoms relaxed, at 0 K", "program": "dft", "known_error": "In our tests of r²SCAN on semiconductors and insulators without moments, the bulk modulus was typically 6% from the measured one (167 crystals), and the shear modulus 4%, mostly too high (57)."}, "notes": ["The constants are the independent ones, in Voigt's notation, with x along a and y in the plane of a and b.", "The first three moduli are a polycrystal's, as Hill's means of Reuss's and Voigt's bounds, and they give the sound speeds and the Debye temperature. The hydrostatic bulk modulus is a single crystal's, in the limit of zero pressure. The minimum conductivity is Cahill's estimate of what vibrations alone would carry in the same solid fully disordered, at high temperature, and isn't the crystal's.", "An elastically stable crystal can still have unstable vibrations.", "The remaining notes are on the crystal's structure and ground state.", "The gap in r²SCAN is typically 20 to 30% too narrow, by our tests."], "structure": {"cell": {"a": 4.773, "c": 15.068}, "sites": [["K", "2a", 0, 0, 0.25], ["Sr", "2b", 0, 0, 0], ["Be", "4f", "1/3", "2/3", 0.1385], ["B", "4f", "1/3", "2/3", 0.6121], ["O", "12i", 0.0214, 0.411, 0.6103], ["F", "2c", "1/3", "2/3", 0.25]], "relaxed_in": "r²SCAN", "starting_structure": "a measured one from the Crystallography Open Database"}, "values": {"bulk_modulus_GPa": 104, "shear_modulus_GPa": 46.3, "young_modulus_GPa": 121, "poisson_ratio": 0.31, "elastically_stable": true, "elastic_constants_GPa": {"C11": 228, "C12": 79.9, "C13": 59.0, "C33": 127, "C44": 27.0}, "density_g_per_cm3": 3.14, "hydrostatic_bulk_modulus_GPa": 98.8, "bulk_modulus_bounds_GPa": [98.8, 109], "shear_modulus_bounds_GPa": [41.2, 51.4], "universal_anisotropy_index": 1.3, "bulk_over_shear_modulus": 2.24, "young_moduli_along_x_y_z_GPa": [187, 187, 105], "linear_compressibilities_along_x_y_z_per_TPa": [2.12, 2.12, 5.89], "longitudinal_sound_speed_km_per_s": 7.26, "transverse_sound_speed_km_per_s": 3.84, "mean_sound_speed_km_per_s": 4.29, "debye_temperature_K": 567, "minimum_lattice_thermal_conductivity_W_per_m_K": 1.6}, "ground_state": {"method": "r²SCAN", "program": "dft", "energy_above_hull_meV_per_atom": 4, "magnetic_order": "none"}, "run_times": {"this_property": ["r²SCAN relaxation in a fixed cell for the elastic constants, 5 runs (26 atoms, 72 k-points): from 11 s (4 steps) to 35 s (5 steps) on 16 vCPUs, summing to 98 s."]}}